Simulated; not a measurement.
{"formula": "ScBO3", "space_group": "R-3c", "property": "Bader charges", "method": {"name": "r²SCAN, with Bader's analysis of the density", "program": "our DFT code", "known_error": "In our tests on over 100 crystals, our DFT code's and VASP's mean charges of an element differed by 0.01 e in the median, and by about 0.3 e at most, in perchlorates, where our DFT code's match a calculation with all the electrons."}, "notes": ["A Bader charge is not an oxidation state: in a salt it's usually smaller, and in an alloy it also counts how the atoms share the space.", "Our own script averages the atoms' charges, and gives any maximum of the density on a bond between two like atoms of a non-metal or metalloid to those atoms.", "The remaining notes are on the crystal's structure and ground state.", "The gap in r²SCAN is typically 20 to 30% too narrow, by our tests."], "structure": {"cell": {"a": 4.763, "c": 15.301}, "sites": [["Sc", "6b", 0, 0, 0], ["B", "6a", 0, 0, 0.25], ["O", "18e", 0.2893, 0, 0.25]], "relaxed_in": "r²SCAN", "starting_structure": "a measured one from the Crystallography Open Database"}, "values": {"mean_charges_e": {"Sc": 2.19, "B": 2.42, "O": -1.54}, "mean_basin_volumes_Å3": {"Sc": 8.4, "B": 1.5, "O": 13.4}}, "ground_state": {"method": "r²SCAN", "program": "our DFT code", "energy_above_hull_meV_per_atom": 0, "magnetic_order": "none"}, "run_times": {"this_property": ["Our DFT code, r²SCAN single point with Bader charges (10 atoms, 432 k-points): 8 s on 4 vCPUs (Intel Xeon)."]}}